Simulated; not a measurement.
{"formula": "LiIn(CN2)2", "space_group": "Pbcn", "property": "refractive index and optical absorption", "method": {"name": "r²SCAN by independent particles, moved to HSE06's gap, without excitons, local fields, phonons or spin–orbit coupling", "program": "dft", "known_error": "In our tests on 54 crystals with direct gaps over 1.2 eV, it missed the refractive index measured below the gap by 3% on average, while Abbe numbers were about a quarter too high, and absorption near the edge was often only half the measured."}, "notes": ["Local fields, which are strong in a molecule or a molecular ion, would lower the index most along its bonds, and can halve the birefringence.", "Coordinates of k are in the reciprocal axes of the conventional cell.", "The remaining notes are on the crystal's structure and ground state.", "The gap in r²SCAN is typically 20 to 30% too narrow, by our tests."], "values": {"refractive_index_at_long_wavelengths": 1.96, "electronic_permittivity": 3.83, "refractive_index_at_589_nm": 2.0, "refractive_index_at_589_nm_by_polarisation": {"along a": 2.46, "along b": 1.73, "along c": 1.73}, "birefringence_at_long_wavelengths": 0.677, "birefringence_at_589_nm": 0.734, "abbe_number": 29, "onset_of_direct_absorption_at_1_per_μm_eV": 4.55, "onset_above_band_gap_eV": 0.3, "onset_of_direct_absorption_at_10_per_μm_eV": 5.09, "direct_absorption_at_589_nm_per_μm": 0, "efficiency_of_an_ideal_solar_cell_0.5_μm_thick_by_direct_absorption_percent": 0.0}, "structure": {"cell": {"a": 9.567, "b": 6.756, "c": 5.866}, "sites": [["Li", "4c", 0, 0.1135, 0.25], ["In", "4c", 0, 0.6326, 0.25], ["C", "8d", 0.2505, 0.122, 0.5833], ["N", "8d", 0.1241, 0.1286, 0.5905], ["N", "8d", 0.1204, 0.3879, 0.075]], "relaxed_in": "r²SCAN", "starting_structure": "a calculated one from the Materials Project"}, "ground_state": {"method": "r²SCAN", "program": "dft", "energy_above_hull_meV_per_atom": 0, "magnetic_order": "none"}, "notes_on_the_results": {"notes": ["Every transition is moved up by 0.79 eV, which makes the least direct gap 4.25 eV, as in HSE06. That is also its band gap.", "The transition across r²SCAN's least direct gap, at a point near k = (0, 0, 0.39), is forbidden or nearly so: its Kane energy 2|p|²/m is under 0.01 eV. The first transition at that point whose mean Kane energy is 1 eV or more lies 1.70 eV higher.", "Some polarisation reaches 1 per μm at 4.48 eV, and at 4.62 eV all of them do, a spread of 0.13 eV. By axis, it is first reached at 4.48 eV along a, 4.62 eV along b and 4.59 eV along c.", "Up to 11 eV, the mean ε₂, smoothed, has peaks of 1.8 at 5.6 eV, 5.7 at 6.7 eV, 5.8 at 7.4 eV and 4.9 at 8.7 eV.", "The onsets share the error of HSE06's gap. In our tests on crystals other than halides to which it gave 4 to 6 eV, HSE06 missed 14 measured band gaps by 0.4 eV on average, nearly always too narrow, and 28 edges of absorption by as much, either way."]}, "run_times": {"this_property": ["HSE06 single point with band energies (32 atoms, 18 k-points, bands at 10 k-points): 34 s on 16 vCPUs (AMD EPYC).", "r²SCAN single point with independent-particle optics, 2 runs (32 atoms, 48 k-points): 28 s (1 k-point for the optics, 48 empty bands) and 8.8 min (86 empty bands) on 4 vCPUs (AMD EPYC).", "Together these used 46 vCPU-minutes."]}}